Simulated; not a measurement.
{"formula": "Cd2SnSiP4", "space_group": "I-4", "property": "Seebeck coefficient against doping and temperature", "of": {"carriers": "holes"}, "method": {"name": "Boltzmann equation at a constant relaxation time, on HSE06's bands with spin–orbit coupling, as our own script fitted them to its levels and r²SCAN's", "program": "The DFT code and BoltzTraP2 26.3.1"}, "notes": ["BoltzTraP2 interpolated the bands from 350 k-points that symmetry leaves distinct, and misses further points near the edges by about 2 meV.", "Each mass is that of one parabolic band with as many holes and the same conductivity or Seebeck coefficient.", "The values without an axis are for grains of all orientations side by side.", "While one sign of carrier conducts, the coefficient depends on how the relaxation time changes with energy, and not on its length. The second set of values has scattering in proportion to the density of states, which in doped crystals missed measurements by more, nearly always falling short, and sometimes had the wrong sign.", "The highest power factor is sought among the dopings of 10¹⁷ to 10²¹ per cm³ that give the coefficient the carriers' own sign, and leave the Fermi level within 0.5 eV of the gap.", "Doping only moves the Fermi level in the static crystal's bands, which is crude at 10²¹ per cm³. Phonon drag and polarons are left out, and whether the crystal can be so doped or so heated isn't calculated.", "The remaining notes are on the crystal's structure and ground state.", "The gap in r²SCAN is typically 20 to 30% too narrow, by our tests."], "caution": "Some of these results are doubtful; see the notes after them.", "structure": {"cell": {"a": 5.81, "c": 11.054}, "sites": [["Cd", "2a", 0, 0, 0], ["Cd", "2c", 0, 0.5, 0.25], ["Sn", "2b", 0, 0, 0.5], ["Si", "2d", 0, 0.5, 0.75], ["P", "8g", 0.2231, 0.2709, 0.6338]], "relaxed_in": "r²SCAN", "starting_structure": "a calculated one, made by putting other elements into a structure from the Materials Project or the Crystallography Open Database and relaxing it with the learned potential PET-OMat"}, "values": {"net_doping_per_cm3": [1e+18, 1e+19, 1e+20, 1e+21], "seebeck_coefficient_microvolt_per_K": {"300 K": [533, 342, 179, 63], "600 K": [662, 464, 274, 116], "900 K": [725, 527, 332, 154]}, "seebeck_coefficient_with_scattering_by_density_of_states_microvolt_per_K": {"300 K": [398, 212, 94, 13], "600 K": [547, 352, 176, 45], "900 K": [626, 428, 238, 81]}, "seebeck_coefficient_by_axis_microvolt_per_K": {"a": {"300 K": [545, 352, 181, 64], "600 K": [664, 466, 275, 117], "900 K": [726, 528, 332, 155]}, "c": {"300 K": [515, 327, 177, 62], "600 K": [658, 461, 272, 114], "900 K": [723, 525, 330, 152]}}, "conductivity_over_relaxation_time_1e18_per_ohm_m_s": {"300 K": [0.05, 0.49, 4.7, 41], "600 K": [0.044, 0.44, 4.3, 37], "900 K": [0.038, 0.38, 3.7, 32]}, "conductivity_over_relaxation_time_by_axis_1e18_per_ohm_m_s": {"a": {"300 K": [0.045, 0.45, 4.5, 39], "600 K": [0.042, 0.42, 4.1, 35], "900 K": [0.036, 0.36, 3.5, 31]}, "c": {"300 K": [0.059, 0.57, 5.1, 45], "600 K": [0.048, 0.48, 4.7, 40], "900 K": [0.041, 0.41, 4.0, 35]}}, "fermi_level_below_the_valence_band_top_eV": {"300 K": [-0.08, -0.02, 0.06, 0.21], "600 K": [-0.24, -0.12, 0.01, 0.19], "900 K": [-0.43, -0.25, -0.07, 0.15]}, "conductivity_mass_in_electron_masses": {"300 K": [0.57, 0.57, 0.6, 0.69], "600 K": [0.64, 0.64, 0.65, 0.76], "900 K": [0.75, 0.75, 0.76, 0.88]}, "seebeck_mass_in_electron_masses": {"300 K": [1.4, 1.4, 1.7, 2.1], "600 K": [1.8, 1.9, 1.9, 2.2], "900 K": [2.0, 2.0, 2.0, 2.1]}, "highest_power_factor_over_relaxation_time_1e10_W_per_m_K2_s": {"300 K": 18, "600 K": 51, "900 K": 76}, "doping_at_that_power_factor_per_cm3": {"300 K": 3e+20, "600 K": 7e+20, "900 K": 9e+20}, "seebeck_coefficient_at_that_power_factor_microvolt_per_K": {"300 K": 115, "600 K": 134, "900 K": 162}, "gap_of_these_bands_eV": 1.96}, "ground_state": {"method": "r²SCAN", "program": "dft", "energy_above_hull_meV_per_atom": 4, "magnetic_order": "none"}, "notes_on_the_results": {"notes": ["The bands are r²SCAN's, corrected by a fit to HSE06's own levels at 48 k-points. Near the edges the fit misses a point that is left out of it by about 4 meV, on average.", "The bands have a gap of 1.96 eV, against a gap of 1.57 eV in r²SCAN with spin–orbit coupling.", "Within 0.3 eV of their top, the valence bands have maxima at Γ (one valley), at Γ (one valley, 0.08 eV lower), at Γ (one valley, 0.16 eV lower), at a point near k = (0.03, 0.57, 0.01) (4 valleys, with one spin, 0.24 eV lower) and further off at other points. Here k is in the reciprocal axes of the conventional cell. Valleys with a barrier of under 15 meV between them count as one. Where the coupling parts the spins, a valley that is named for a point may lie beside it."], "on_the_method": {"known_error": "In our only tests with gaps over 1 eV in r²SCAN, on three oxides and TiCoSb, whose gaps reach 2.2 eV, it fell short of all 14 measured coefficients, typically by a third."}}, "run_times": {"this_property": ["r²SCAN+SOC single point with band energies, 6 runs (8 atoms, 4×4×4 k-mesh): from 10 s (bands at 13 k-points) to 46 s (bands at 134 k-points) on 16 vCPUs (AMD EPYC), summing to 2.3 min.", "r²SCAN+SOC single point with band energies (8 atoms, 4×4×4 k-mesh, bands at 6 k-points): 20 s on 4 vCPUs (AMD EPYC).", "Gaussian-process model of a hybrid's correction to the bands, 3 runs: 1 to 2 s each on 4 vCPUs (AMD EPYC), summing to 5 s.", "HSE06+SOC single point with band energies, 2 runs (8 atoms, 3×3×3 k-mesh, light settings): 2.5 min (bands at 19 k-points) and 3.3 min (bands at 23 k-points) on 16 vCPUs (AMD EPYC).", "BoltzTraP2, band interpolation and Boltzmann transport (8 atoms, 16 bands, 350 irreducible k-points): 21 s on 4 vCPUs (AMD EPYC).", "BoltzTraP2, band interpolation and search for valleys (8 atoms, 16 bands, 350 irreducible k-points): 18 s on 4 vCPUs (AMD EPYC).", "Together these used 2.2 vCPU-hours."]}}